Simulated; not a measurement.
{"formula": "SrZnSb2", "space_group": "Pnma", "property": "orbital make-up of the electronic states", "method": {"name": "r²SCAN+rVV10, with Löwdin's projections of the states", "program": "our DFT code", "known_error": "In our tests on 61 crystals, our DFT code and VASP agreed within 0.05 eV on a centre and 1 point on a share nine times in ten, but another choice of orbitals often changes a share by 10 to 60% of itself, and typically moves a centre by 0.1 eV, or by 0.3 for an early metal's d and 0.7 for a metal's p."}, "notes": ["Our DFT code projects the states on free atoms' orbitals, made orthogonal by Löwdin's method, and our own script averages over energy, so counts and shares are approximate.", "A shell's centre is the mean energy of the middle 80% of its filled states, over all its element's atoms, and its marks are the means around their 10% and 90% points. Its count includes its share of the bonds, so a formally empty shell has one too.", "In our tests against measurement (in arXiv:1505.05245 and arXiv:2007.11150), r²SCAN put the d states of Zn and Cd 1.6 to 3.2 eV too high.", "Energies are from the Fermi level, and states are counted down to −17 eV. A shell may have gaps between its marks, so its centre is a mean and needn't be a level. Weight in a distant band can pull a mark far out, and the centre too.", "Densities of states are of both spins, and are converged to about 5%, except beside narrow peaks and in dips. Those at the Fermi level are averaged over about 0.1 eV, so beside a steep edge they take in its tail.", "The rest of the states lies in shells that aren't named, such as most elements' outer s, or in no orbital, as between the atoms. Most metals' empty p shells aren't projected on, so their neighbours' counts and shares take in part of that weight.", "The empty d shell of Sr is projected on for the shares, and not for the counts.", "The d shell of Sr is wide enough to take in part of the neighbours' states, so its weight at the Fermi level can be too high.", "These states are calculated without spin–orbit coupling, which would split Sb 5p."], "caution": "The crystal's structure or ground state is in some doubt; see the notes after the results.", "values": {"filled_shells": {"Zn 3d": {"electrons_per_atom": 10.0, "centre_eV": -7.9, "lower_mark_eV": -8.1, "upper_mark_eV": -7.7}, "Sb 5s": {"electrons_per_atom": 1.8, "centre_eV": -9.33, "lower_mark_eV": -11.0, "upper_mark_eV": -5.0}, "Sb 5p": {"electrons_per_atom": 4.2, "centre_eV": -2.64, "lower_mark_eV": -5.7, "upper_mark_eV": -0.9}}, "states_at_the_fermi_level_per_eV_per_atom": 0.047, "mean_states_per_eV_per_atom_in_ranges_from_the_fermi_level": {"−1.5 to 0 eV": 0.42, "−0.3 to 0 eV": 0.13, "0 to 0.3 eV": 0.032, "0 to 1.5 eV": 0.18}, "shares_at_the_fermi_level_percent": {"Sb 5p": 51, "Sr 4d": 36, "Sb 5s": 1, "the rest": 12}, "states_at_the_fermi_level_per_eV_per_atom_of_its_element": {"Sr 4d": 0.068, "Zn 3d": 0.001, "Sb 5s": 0.001, "Sb 5p": 0.048}}, "structure": {"cell": {"a": 22.764, "b": 4.381, "c": 4.428}, "sites": [["Sr", "4c", 0.1162, 0.25, 0.2267], ["Zn", "4c", 0.2501, 0.25, 0.7261], ["Sb", "4c", 0.0013, 0.25, 0.7181], ["Sb", "4c", 0.3223, 0.25, 0.2265]], "relaxed_in": "r²SCAN+rVV10", "starting_structure": "a measured one from the Crystallography Open Database"}, "ground_state": {"method": "r²SCAN+rVV10", "program": "our DFT code", "energy_above_hull_meV_per_atom": 0, "magnetic_order": "none"}, "notes_on_the_results": {"notes": ["Within 1.5 eV of the Fermi level the density of states, per eV and atom and averaged over about 0.1 eV, is highest (0.72) at −1.45 eV. Within 1.5 eV of the Fermi level it is lowest (0.031) at +0.10 eV.", "The remaining notes are on the crystal's structure and ground state.", "The ground state's bands, in r²SCAN+rVV10, touch or overlap only slightly, and that functional can close a real gap."]}, "run_times": {"this_property": ["Our DFT code, r²SCAN+rVV10 single point with density of states, 2 runs (16 atoms, 192 k-points, 675-point k-mesh for the density of states): 39 to 44 s each on 16 vCPUs (AMD EPYC).", "Of these, the runs added for the analysis of the shells (methods run: r²SCAN+rVV10) used 12 vCPU-minutes.", "Of these, the runs added for the analysis of the Fermi level (methods run: r²SCAN+rVV10) used 10 vCPU-minutes.", "A calculation may also rest on runs that weren't added for it."]}}